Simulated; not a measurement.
{"formula": "Hf2VTe6", "space_group": "C2/m", "property": "one free layer's structure and bands, and the energy to peel it off the crystal", "method": {"name": "r²SCAN+rVV10", "program": "dft", "known_error": "Layers with moments or a Hubbard U are all but untested against measurement, and in our tests of r²SCAN+rVV10 on others its exfoliation energies lay within the wide scatter of measurements for three crystals and 35% under the one measurement for a fourth, and of gapless layers only graphene has been compared, whose work function it put 0.3 eV too low."}, "notes": ["The layer's values leave out spin–orbit coupling.", "The free layer keeps the order of spins that it has within the crystal, though the crystal as a whole is antiferromagnetic, and no other was tried.", "r²SCAN can give a metal moments that the real one lacks, so the layer's may be false, and so may the bands that it has with them.", "The shortest contact between the crystal's layers is Te–Te.", "The layer was relaxed with about 14 Å of vacuum between its images, keeping its symmetry, and wasn't tested for distortions or unstable vibrations. Its cell is converged to about 0.3% by its stress, with any steps made between relaxations in fixed cells.", "The space group and the ground state are the bulk crystal's, as are the sizes of the errors in the later notes, though their warnings about the method hold for the layer too.", "The remaining notes are on the crystal's structure and ground state.", "r²SCAN+rVV10 can give a metal moments that are too large, or that the real one lacks, and can choose the wrong order."], "caution": "Some of these results are doubtful; see the notes after them.", "values": {"exfoliation_energy_meV_per_Å2": 18.7, "exfoliation_energy_meV_per_atom": 81, "exfoliation_energy_from_a_better_stacking_meV_per_Å2": 21.0, "layer_band_gap_eV": 0.0, "layer_states_at_fermi_level_per_eV_per_atom": 0.31, "layer_work_function_eV": 5.31, "layer_magnetic_order": "ferromagnetic", "layer_net_moment_μB_per_formula_unit": 1.74, "layer_thickness_between_outermost_nuclei_Å": 3.57, "layer_strain_when_freed_percent": {"least": -0.4, "greatest": -0.1}, "layer_spacing_in_the_crystal_Å": 6.94, "shortest_contact_between_layers_Å": 4.05}, "structure": {"free_layer": {"layer_group_in_its_standard_setting": "c2/m11", "cell": {"a": 3.839, "b": 10.232, "gamma": 100.81}, "columns": ["element", "x", "y", "height_Å", "moment_within_its_sphere_μB"], "atoms": [["Hf", 0.3372, 0.6743, -0.009, 0.03], ["Hf", 0.6628, 0.3257, 0.009, 0.03], ["V", 0.0, 0.0, 0.0, 1.83], ["Te", 0.8926, 0.7853, -1.787, -0.03], ["Te", 0.2218, 0.4437, -1.772, -0.02], ["Te", 0.5512, 0.1023, -1.718, -0.09], ["Te", 0.4488, 0.8977, 1.718, -0.09], ["Te", 0.7782, 0.5563, 1.772, -0.02], ["Te", 0.1074, 0.2147, 1.787, -0.03]], "relaxed_in": "r²SCAN+rVV10"}, "bulk_crystal": {"cell": {"a": 17.776, "b": 3.856, "c": 8.274, "beta": 108.35}, "sites": [["Hf", "4i", 0.3368, 0, 0.6742], ["V", "2a", 0, 0, 0], ["Te", "4i", 0.1651, 0, 0.0747], ["Te", "4i", 0.1648, 0, 0.5845], ["Te", "4i", 0.496, 0, 0.2382]], "relaxed_in": "r²SCAN+rVV10", "starting_structure": "a calculated one from the Alexandria database"}}, "ground_state": {"method": "r²SCAN+rVV10", "program": "dft", "energy_above_hull_meV_per_atom": 58, "magnetic_order": "antiferromagnetic", "kind_of_order_is_decided_in_this_method": false}, "notes_on_the_results": {"notes": ["By an estimate from runs of rigid layers, the crystal would gain 2.3 meV/Å² by sliding its layers to another stacking.", "The remaining notes are on the crystal's structure and ground state.", "The magnetic order is undecided, since the lowest states are too close to rank with confidence."]}, "run_times": {"this_property": ["r²SCAN+rVV10 single point, 11 runs (spin-polarised): from 24 s (9 atoms, 90 k-points, cell with vacuum) to 8.7 min (18 atoms, 450 k-points) on 16 vCPUs, summing to 53 min.", "r²SCAN+rVV10 relaxation in a fixed cell, 4 runs (9 atoms, 90 k-points, spin-polarised, cell with vacuum): from 36 s (4 steps) to 48 s (5 steps) on 16 vCPUs, summing to 2.6 min.", "r²SCAN+rVV10 single point with band energies (9 atoms, 90 k-points, bands at 96 k-points, spin-polarised, cell with vacuum): 61 s on 16 vCPUs (Intel Xeon).", "Together these used 15 vCPU-hours."]}}